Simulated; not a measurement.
{"formula": "Fr2NaYbAt6", "space_group": "Fm-3m", "property": "magnetic ground state among collinear orders", "method": {"name": "r²SCAN+rVV10", "program": "dft", "known_error": "On compounds of Ce, Yb and the actinides in our tests, it told rightly whether a magnet has a net moment or is an antiferromagnet in 29 of 41, and gave moments to 30 of 43 that have no magnetic order."}, "notes": ["The moments are spins alone, and a site's is that within a sphere whose radius is about 0.4 of its atom's shortest bond.", "The values with spin–orbit coupling rest on a further run, with no atom moved and the spins started along c. All the others leave it out.", "Nearly all the compounds of At and Fr from which the hull is built are copies of like elements' compounds, so a missing competing phase is likelier than usual.", "r²SCAN binds trivalent Yb too weakly, by about 0.6 eV for each Yb atom beyond its usual error, and divalent YbCl₂ by 0.4, in our tests against measurement. It also puts Yb's filled 4f levels too high, which narrows the gap of a compound of divalent Yb or closes it. Spin–orbit coupling, left out unless a result names it, is strong in At. In our r²SCAN tests it raised four astatides' formation energies by 0.2 eV per At atom, lowered KAtF₄'s by as much, and narrowed the astatides' gaps by up to 0.9 eV.", "r²SCAN+rVV10 can give a metal moments that are too large, or that the real one lacks, and can choose the wrong order."], "caution": "Some of these results are doubtful; see the notes after them.", "structure": {"cell": {"a": 12.42}, "sites": [["Fr", "8c", 0.25, 0.25, 0.25], ["Na", "4a", 0, 0, 0], ["Yb", "4b", 0.5, 0.5, 0.5], ["At", "24e", 0.2521, 0, 0]], "relaxed_in": "r²SCAN+rVV10", "starting_structure": "a guess, made by putting other elements into another crystal's structure, with its cell estimated from like compounds, by learned potentials and a fit to DFT's volumes"}, "values": {"magnetic_order": "ferromagnetic", "kind_of_order_is_decided_in_this_method": false, "net_moment_μB_per_formula_unit": 0.86, "magnetisation_T": 0.021, "site_moments_μB": {"Yb": 0.56, "At": 0.03}, "spin_polarisation_at_fermi_level_percent": -70, "with_spin_orbit": {"sizes_of_spin_moments_μB": {"Yb": 0.36}, "net_spin_moment_μB_per_formula_unit": 0.46}, "without_it_on_the_same_k_points": {"sizes_of_spin_moments_μB": {"Yb": 0.56}, "net_spin_moment_μB_per_formula_unit": 0.84}, "list_of_orders_from_another_structure_or_filling": [{"order": "spins opposed in 2/3 of the Yb–Yb pairs at 8.78 Å", "energy_meV_per_magnetic_atom": -62}, {"order": "spins opposed in half of the Yb–Yb pairs at 8.78 Å", "energy_meV_per_magnetic_atom": -36}, {"order": "parallel spins", "energy_meV_per_magnetic_atom": 0}, {"order": "no moments", "energy_meV_per_magnetic_atom": 78}]}, "ground_state": {"method": "r²SCAN+rVV10", "program": "dft", "energy_above_hull_meV_per_atom": 24}, "notes_on_the_results": {"notes": ["Opposed spins lay about as low or lower in the rougher runs, and that order may not have been relaxed in the structure by which parallel spins then gained, so the kind of order isn't decided.", "By their coarse meshes of k-points, the list's energies can be several meV off.", "The polarisation is averaged over about 0.1 eV, and is negative since it favours the minority spin.", "One compound that might be among its lowest competing phases, Yb₆At₁₃ (structure by analogy, space group P-1, with 38 atoms in its primitive cell), went uncalculated, so the energy above the hull may be too low.", "This is the lowest state found from four collinear starts. The list's distances and energies, per Yb, are from rougher runs with fewer k-points, on the structure to which parallel spins first relaxed. With the two compared states relaxed and with the full k-points, the best other state lies 4.8 meV per Yb higher.", "Parallel spins gain 69 meV per Yb by a distortion that changes the crystal's symmetry, to which an opposed order led, and the comparison allows for that. Much of that gain may come from another filling of the f orbitals, and not from the atoms' moves.", "The list is from before parallel spins gained 69 meV per Yb, so its differences hold much of that gain, and aren't couplings of the spins.", "The majority spin has a gap of 3.21 eV, with the Fermi level within 0.05 eV of its lower edge."]}}